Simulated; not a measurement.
{"formula": "TiPd", "space_group": "P4/mmm", "property": "plasma frequency and Fermi velocity", "method": {"name": "r²SCAN", "program": "The DFT code and BoltzTraP2 26.3.1", "known_error": "In our tests on 28 metals, its plasma frequencies missed the measured ones by 13% in the median and were mostly too high, most of all in the magnets Fe and FeSn, at 1.7 and 2.6 times the measured."}, "notes": ["BoltzTraP2 interpolated the bands from 13629 irreducible k-points. The sums over the Fermi surface are at 300 K, without spin–orbit coupling. The plasma frequency is Drude's, unscreened. All electrons are taken to have one mean free path λ, which isn't calculated. Correlations that make electrons heavier are left out.", "These are the figures of the magnetic order that is given, and can change much with that order.", "The remaining notes are on the crystal's structure and ground state.", "r²SCAN can give a metal moments that are too large, or that the real one lacks, and can choose the wrong order."], "values": {"plasma_frequency_eV": 5.36, "rms_fermi_velocity_1e5_m_per_s": 4.53, "resistivity_times_mean_free_path_1e-16_ohm_m2": 8.08, "lowest_plasma_frequency_eV": 5.02, "highest_plasma_frequency_eV": 5.99, "resistivity_times_mean_free_path_along_best_axis_1e-16_ohm_m2": 6.87, "resistivity_times_mean_free_path_along_worst_axis_1e-16_ohm_m2": 8.85}, "structure": {"cell": {"a": 2.832, "c": 3.85}, "sites": [["Ti", "1a", 0, 0, 0], ["Pd", "1d", 0.5, 0.5, 0.5]], "relaxed_in": "r²SCAN", "starting_structure": "a calculated one from the Alexandria database"}, "ground_state": {"method": "r²SCAN", "program": "dft", "energy_above_hull_meV_per_atom": 9, "magnetic_order": "antiferromagnetic"}, "notes_on_the_results": {"notes": ["The plasma frequency is 5.02 eV in the ab plane and 5.99 along c, with a root mean square of 5.36. On their own k-mesh, these sums have 0.83 states per eV and atom at the Fermi level.", "The resistivity times λ is 8.85 × 10⁻¹⁶ Ω m² in the ab plane and 6.87 along c, with a harmonic mean of 8.08.", "The remaining notes are on the crystal's structure and ground state.", "Another structure of this formula, one built by analogy in space group P31m, lies 9 meV per atom below the crystal."]}, "run_times": {"this_property": ["r²SCAN single point with band energies, 28 runs (4 atoms, 3,456 k-points, spin-polarised): from 8 s (bands at 126 k-points) to 27 s (bands at 943 k-points) on 16 vCPUs, summing to 7.8 min.", "BoltzTraP2, band interpolation and Boltzmann transport, 4 runs (4 atoms, 14 bands): from 13 s (126 irreducible k-points) to 38 s (1,887 irreducible k-points) on 4 vCPUs (Intel Xeon), summing to 90 s.", "BoltzTraP2, band interpolation and Boltzmann transport, 2 runs (4 atoms, 14 bands): 2.0 min (5,049 irreducible k-points) and 18 min (13,629 irreducible k-points) on 32 vCPUs.", "Together these used 13 vCPU-hours."]}}